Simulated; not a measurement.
{"formula": "Bi2O3", "space_group": "P2_1/c", "property": "relaxed structure and ground state", "method": {"name": "PBEsol", "program": "VASP 6.6.1", "in_general": "The crystal is relaxed with density functional theory in VASP, a plane-wave PAW code, using PBEsol, a GGA functional, with spin. DFT starts from a learned potential's guess (PET-MAD or PET-OMat) where that lies near the starting structure, and from the starting structure too where the guess goes far. A few collinear magnetic orders are tried wherever a moment survives, and the relaxation keeps the starting symmetry unless such an order lowers it. All this is at 0 K, for perfectly ordered crystals, without zero-point energy, spin–orbit coupling, a Hubbard U or long-range dispersion forces. VASP gives the energies, forces and stresses, and our own optimiser moves the atoms and the cell, with the stress corrected for the finite cutoff.", "caveats": ["Spin–orbit coupling, which is left out, may narrow this gap. In our tests on 266 insulators with bismuth, pooled over methods from PBE and r²SCAN to hybrids and G₀W₀, it took 0.45 eV off the gap in the median, and up to 1.7."]}, "structure": {"cell": {"a": 5.856, "b": 8.097, "c": 7.424, "beta": 112.37}, "sites": [["Bi", "4e", 0.0219, 0.1871, 0.3672], ["Bi", "4e", 0.4596, 0.5437, 0.7239], ["O", "4e", 0.2298, 0.5324, 0.9869], ["O", "4e", 0.2643, 0.5509, 0.3761], ["O", "4e", 0.2773, 0.2038, 0.2073]], "relaxed_in": "PBEsol", "starting_structure": "a measured one from the Crystallography Open Database", "before_relaxation": {"space_group": "P2_1/c", "cell": {"a": 5.844, "b": 8.157, "c": 7.503, "beta": 112.97}, "sites": [["Bi", "4e", 0.0227, 0.1837, 0.3615], ["Bi", "4e", 0.4599, 0.5426, 0.7238], ["O", "4e", 0.232, 0.5283, 0.9894], ["O", "4e", 0.2649, 0.5477, 0.3728], ["O", "4e", 0.2771, 0.1957, 0.2074]]}}, "values": {"volume_Å3_per_atom": 16.28, "density_g_per_cm3": 9.51, "formation_energy_eV_per_atom": -1.252, "band_gap_eV": 2.16, "least_direct_gap_eV": 2.39, "magnetic_order": "none"}, "measured": ["Measured at an unlisted temperature: a = 5.844 Å, b = 8.157 Å, c = 7.503 Å and β = 112.97° (Ivanov et al., Powder Diffraction 16, 227, 2001; COD 1526458). The relaxed volume is 1.1% smaller. In the measured cell, the relaxed fractional coordinates put every atom within 0.07 Å of its measured place."], "notes_on_the_results": {"notes": ["Relaxed Bi₂O₃: space group P2_1/c, 20 atoms in the primitive cell, 16.28 Å³ per atom, 9.51 g/cm³", "Neighbours: Bi1 has 5 O at 2.15 to 2.55 Å. Bi2 has 6 O at 2.16 to 2.76 Å. O1 has 4 Bi at 2.15 to 2.76 Å. O2 has 3 Bi (1 at 2.16, 1 at 2.23 and 1 at 2.39 Å). O3 has 4 Bi at 2.24 to 2.55 Å. The shortest Bi–Bi distance is 3.42 Å.", "Formation energy: −1.252 eV per atom, from rhombohedral Bi (space group R-3m) and O₂ molecules.", "Magnetism: no moments survive from a start with parallel spins.", "Band gap (PBEsol): 2.16 eV, indirect, from a point near k = (0.14, 0, −0.51) to Γ. The least direct gap is 2.39 eV, at a point near k = (0.29, 0, 0.29). Spin–orbit coupling, which is left out, may narrow this gap. In our tests on 266 insulators with bismuth, pooled over methods from PBE and r²SCAN to hybrids and G₀W₀, it took 0.45 eV off the gap in the median, and up to 1.7. Here k is in the reciprocal axes of the conventional cell."]}, "run_times": {"this_calculation": ["VASP, PBEsol single point, 2 runs (20 atoms): 71 s (20 k-points, spin-polarised, light settings) and 3.1 min (72 k-points) on 32 vCPUs.", "The learned potential PET-OMat, finite-difference Hessian to precondition DFT's relaxation (20 atoms): 9 s on 4 vCPUs (AMD EPYC).", "VASP, PBEsol relaxation (20 atoms, 20 k-points, 4 steps): 2.9 min on 32 vCPUs (Intel Xeon).", "VASP, PBEsol single point with band energies (20 atoms, 36 k-points, bands at 115 k-points): 4.2 min on 32 vCPUs (AMD EPYC).", "Together these used 6.1 vCPU-hours."]}}